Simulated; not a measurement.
{"fragment": "cyclo[CH2CH2CH2CHCH]", "formula": "C5H8", "face": "MnP-type RhSi(011)", "about": "Part of a network of reactions for the thermal atomic layer deposition of RhSi on itself. The slab was cut from the crystal at rev-vdW-DF2's lattice (a = 5.570, b = 3.107, c = 6.393 Å), and is 7.0 Å thick, with its lowest 50% of atoms held and Si outermost. In rev-vdW-DF2 it had the lowest surface energy of 38 endings of 9 low-index faces that aren't polar, each in its smallest cell, at chemical potentials midway between those of the film's equilibria with its two neighbouring solids. In rev-vdW-DF2's tests of this slab with Cl, CO and an adatom, a finer k-mesh than the energies' moved an energy of adsorption by up to 0.02 eV (1.2%), and more held layers by 0.05 eV (3.8%), where the percentages are of those energies' mean size. The film is taken to be this form of the crystal, though it may grow in another, or be amorphous.", "method": "Plane-wave PAW DFT. rev-vdW-DF2 made the structures and vibrations, from starts that learned potentials proposed, and r²SCAN+rVV10, optB88-vdW and RPBE are single points on those structures. optB88-vdW is close kin to rev-vdW-DF2, so their agreement shows little, and RPBE has no dispersion, so it binds large fragments too weakly. A star marks what is adsorbed. Each fragment is alone in its cell on a clean face, where a film that grows is crowded and rough. Energies are electronic, with no zero-point energy unless they say so. The slab is Rh48Si48, with its lowest 48 atoms held, in a cell of 1.58 nm² by 25 Å, with a dipole correction. Its k-mesh is 2×2 shifted for structures and 2×2 shifted for energies, which are extrapolated from a Gaussian smearing of 0.2 eV. Each energy had a search for lower electronic states. rev-vdW-DF2's also tested for a magnet, and the other methods have spin only where it found one. Free molecules and solids were relaxed in rev-vdW-DF2 too, in cells and meshes of their own, and each method has one cutoff for them and the slab. Atoms count as bonded within 1.22 times the sum of their covalent radii plus 0.1 Å, and hollows of different stacking aren't told apart. Wavenumbers are with the slab held still, so by the reduced mass the stretch of a bond to one of its atoms is too low, by up to about half where that atom is much the lighter.", "search": "The learned potential PET-MAD relaxed 112 starts, which were made by docking it at random sites. It then tried 96 changes to the lowest. Another learned potential relaxed 144 more starts. DFT relaxed 5 of the proposed structures.", "known_errors": ["Against 9 binding energies of H, O and small molecules on Ru, Rh and Ir, derived from measurements, the mean absolute error was 0.33 eV (29% of the mean size) in rev-vdW-DF2, 0.49 (43%) in r²SCAN+rVV10, 0.33 (29%) in optB88-vdW and 0.29 (25%) in RPBE. In rev-vdW-DF2, all of them were too strong. RPBE's error is mostly that of NH₃ and two alkanes, which it binds too weakly or not at all. In rev-vdW-DF2, 7 differences between them of over 0.2 eV (0.61 on average) were 25% off, and 100% had the right sign. So rev-vdW-DF2 missed our pass mark (0.2 eV and 25%, with differences under 50% off and 85% right in sign). Trends between faces are barely tested. No measured case had a halogen, a precursor or a large ligand, or was on Mo or a compound.", "A random 75 early fragments were searched again, about three times as hard and from another seed. In rev-vdW-DF2 that found a state over 0.1 eV lower (3% of a mean formation energy) in 6 of them, by at most 0.8 eV. The larger ones among them had had about 50 to 65 starts on PET-MAD, where later ones have 112."], "adsorption_energy_eV": {"reaction": "cyclo[CH2CH2CH2CHCH](g) → cyclo[CH2CH2CH2CHCH]*", "rev-vdW-DF2": -1.08, "r²SCAN+rVV10": -1.22, "optB88-vdW": -1.16, "RPBE": -0.11, "range": "1.11 eV, 124% of their mean size (0.14 eV without RPBE)", "signs": "agree"}, "formation_energy_eV": {"reaction": "5 CH4(g) → cyclo[CH2CH2CH2CHCH]* + 6 H2(g)", "rev-vdW-DF2": 3.73, "r²SCAN+rVV10": 4.2, "optB88-vdW": 3.64, "RPBE": 5.26, "range": "1.62 eV, 39% of their mean size (0.56 eV without RPBE)", "signs": "agree"}, "desorption": {"about": "Whole, by detailed balance with an ideal gas, assuming that every collision sticks with no barrier, on 15 sites a nm². It may react sooner. The adsorbate's atoms vibrate harmonically on a rigid slab, with imaginary modes and those under 50 cm⁻¹ raised to that, which understates the entropy of what is loosely bound.", "°C": [200, 300, 400], "rev-vdW-DF2_zero_point_change_on_adsorbing_eV": 0.03, "free_energy_of_adsorption_at_10_Pa_eV": {"rev-vdW-DF2": [0.31, 0.6, 0.88], "r²SCAN+rVV10": [0.17, 0.45, 0.73], "optB88-vdW": [0.23, 0.51, 0.79]}, "log10_rate_constant_per_s": {"rev-vdW-DF2": [7.3, 9.2, 10.5], "r²SCAN+rVV10": [5.8, 7.9, 9.4], "optB88-vdW": [6.5, 8.5, 9.9], "range": [1.5, 1.3, 1.1]}, "unbound_at_this_structure_or_too_weakly_bound_for_a_rate_in": ["RPBE"]}, "in_rev-vdW-DF2": {"bonded": "C to 1 Si (×2)", "bonds_to_the_slab_Å": {"C1–Si(s)": [1.96], "C3–Si(s)": [1.95]}, "own_bonds_Å": {"C1–C3": 1.59, "C3–C5": 1.55, "C5–C8": 1.53, "C1–C11": 1.55, "C8–C11": 1.53}, "bader_charge_e": -1.14, "bader_charges_e": {"C1": -0.59, "C3": -0.6, "C5": 0.04, "C8": 0.03, "C11": 0.04}, "work_function_eV": {"clean": 4.84, "with_it": 4.61}, "largest_move_of_a_slab_atom_Å": 0.41, "wavenumbers_cm-1": "63 71 141 166 274 298 432 545 564 664 792 841 855 893 906 977 998 1015 1027 1051 1131 1160 1167 1216 1224 1267 1284 1284 1421 1431 1446 2843 2913 2918 2928 2950 2957 2959 2982", "poses_and_their_eV_above_it_on_the_structures_mesh": [["C to 1 Si (×2)", 0.0], ["C to 1 Si (×2)", 0.02], ["C to 1 Si; C to 1 Rh", 0.13], ["C to 1 Si; C to 1 Rh", 0.17], ["C to 1 Rh; C to 1 Si", 0.26]], "structure_Å": "C1 0.00 0.00 2.08; H2 -0.90 0.44 2.54; C3 1.19 1.06 2.07; H4 0.88 1.95 2.65; C5 2.38 0.35 2.76; H6 2.44 0.65 3.82; H7 3.36 0.59 2.31; C8 2.05 -1.14 2.67; H9 2.27 -1.50 1.64; H10 2.63 -1.77 3.36; C11 0.54 -1.19 2.91; H12 0.10 -2.16 2.62; H13 0.33 -1.04 3.98; Si(s) -0.54 -0.58 0.29; Si(s) 1.61 1.73 0.29"}, "run_times": ["a search for a fragment's poses with the learned potential PET-MAD (109 atoms): 545 s on 16 vCPUs (AMD EPYC).", "relaxations with a learned potential, and not DFT (109 atoms): 8 s on one shared H100.", "rev-vdW-DF2 relaxation of a slab, 6 runs (96 to 109 atoms): 34 to 437 s each on 16 vCPUs (AMD EPYC).", "rev-vdW-DF2 single point on a slab, with a search for lower electronic states, 3 runs (96 to 109 atoms): 30 to 1,147 s each on 16 vCPUs (AMD EPYC, Intel Xeon).", "r²SCAN+rVV10 single point on a slab, with a search for lower electronic states, 2 runs (96 to 109 atoms): 138 to 156 s each on 16 vCPUs (AMD EPYC).", "optB88-vdW single point on a slab, with a search for lower electronic states, 2 runs (96 to 109 atoms): 26 to 50 s each on 16 vCPUs (AMD EPYC).", "RPBE single point on a slab, with a search for lower electronic states, 2 runs (96 to 109 atoms): 19 to 34 s each on 16 vCPUs (AMD EPYC).", "rev-vdW-DF2 force constants of an adsorbate by finite differences in the DFT code, 3 runs (109 atoms): 577 to 1,553 s each on 16 vCPUs (AMD EPYC, Intel Xeon)."]}